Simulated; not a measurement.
{"formula": "Y2PtAu3Al4", "space_group": "P-4m2", "property": "electric field gradients and quadrupole couplings", "method": {"name": "r²SCAN", "program": "dft", "known_error": "These runs use's own PAW data, which differ from the ground state's."}, "notes": ["The gradients are for atoms at rest. Vzz is the tensor's principal value of largest size. A coupling is the size of eQVzz/h, for the isotope's tabulated quadrupole moment Q (Stone, IAEA, INDC(NDS)-0833, 2021). A site's number counts its element's sites in the structure's order.", "Spin–orbit coupling is left out, which can move the gradients at and beside Pt and Au. In our tests it moved some heavy elements' by next to nothing, and Bi's in Bi₂Se₃ by over half.", "At Y, Pt, Al1, Al2 and Al3, a coarser mesh of k-points may change the gradient by up to a quarter, or by 0.04 × 10²¹ V/m² where it is small.", "We haven't compared a gradient at Pt with measurement, so the known error doesn't cover it."], "caution": "Some of these results are doubtful; see the notes after them.", "values": {"sites": {"Y": {"Vzz_1e21_V_per_m2": 2.9, "asymmetry": 0.29}, "Pt": {"Vzz_1e21_V_per_m2": -8.72, "asymmetry": 0.0}, "Au1": {"Vzz_1e21_V_per_m2": -2.13, "asymmetry": 0.0, "Vzz_axis": "along c", "isotope": "197Au", "quadrupole_coupling_size_MHz": 28.2, "highest_NQR_line_MHz": 14.1}, "Au2": {"Vzz_1e21_V_per_m2": 6.69, "asymmetry": 0.23, "Vzz_axis": "along c (towards a neighbouring Al)", "isotope": "197Au", "quadrupole_coupling_size_MHz": 88.5, "highest_NQR_line_MHz": 44.6}, "Al1": {"Vzz_1e21_V_per_m2": -0.48, "asymmetry": 0.0, "isotope": "27Al", "quadrupole_coupling_size_MHz": 1.69, "highest_NQR_line_MHz": 0.507}, "Al2": {"Vzz_1e21_V_per_m2": -0.52, "asymmetry": 0.0, "isotope": "27Al", "quadrupole_coupling_size_MHz": 1.84, "highest_NQR_line_MHz": 0.552}, "Al3": {"Vzz_1e21_V_per_m2": 0.68, "asymmetry": 0.42, "isotope": "27Al", "quadrupole_coupling_size_MHz": 2.4, "highest_NQR_line_MHz": 0.696}}}, "structure": {"cell": {"a": 4.283, "c": 10.442}, "sites": [["Y", "2g", 0, 0.5, 0.2465], ["Pt", "1a", 0, 0, 0], ["Au", "1b", 0.5, 0.5, 0], ["Au", "2g", 0, 0.5, 0.6366], ["Al", "1c", 0.5, 0.5, 0.5], ["Al", "1d", 0, 0, 0.5], ["Al", "2g", 0, 0.5, 0.8731]], "relaxed_in": "r²SCAN", "starting_structure": "a calculated one from the Alexandria database"}, "ground_state": {"method": "r²SCAN", "program": "dft", "energy_above_hull_meV_per_atom": 31, "magnetic_order": "none"}, "notes_on_the_results": {"notes": ["At Au1, a coarser mesh of k-points changes the gradient by 9%.", "At Au2, a coarser mesh of k-points changes the gradient by 6%.", "By Löwdin's projections in the DFT code, Au1's d orbitals hold 9.57 electrons, and dxy + dx²−y² − (dxz + dyz)/2 − dz² is +0.01, with z along the axis of Vzz; Au2's d orbitals hold 9.54 electrons, and dxy + dx²−y² − (dxz + dyz)/2 − dz² is 0.00, with z along the axis of Vzz. These counts move charge from anions to cations, so they compare only between sites with like neighbours, and to about 0.03 electron. A positive imbalance makes Vzz more positive, but uneven p orbitals, which aren't counted, often outweigh it.", "The gradient at Pt is what is left of large parts that cancel.", "The gradient at Au1 and Au2 is less sure than the known error says. Those of linear gold(I) were 11 to 38% too small, and those of square-planar gold(III) up to 1.9 mm/s off, most of all where the measured one is near zero."]}, "run_times": {"this_property": ["r²SCAN single point with electric field gradients (10 atoms, 2,048 k-points): 74 s on 4 vCPUs (Intel Xeon).", "r²SCAN single point with electric field gradients on a coarser k-mesh as a check (10 atoms, 968 k-points): 69 s on 4 vCPUs (Intel Xeon).", "r²SCAN single point (10 atoms, 486 k-points): 31 s on 4 vCPUs (AMD EPYC).", "Together these used 12 vCPU-minutes."]}}